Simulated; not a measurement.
{"formula": "La4P2TeSe", "space_group": "P2/m", "property": "orbital make-up of the electronic states", "method": {"name": "r²SCAN+rVV10, with Löwdin's projections of the states", "program": "our DFT code", "known_error": "In our tests on 61 crystals, our DFT code and VASP agreed within 0.05 eV on a centre and 1 point on a share nine times in ten, but another choice of orbitals often changes a share by 10 to 60% of itself, and typically moves a centre by 0.1 eV, or by 0.3 for an early metal's d and 0.7 for a metal's p."}, "notes": ["Our DFT code projects the states on free atoms' orbitals, made orthogonal by Löwdin's method, and our own script averages over energy, so counts and shares are approximate.", "A shell's centre is the mean energy of the middle 80% of its filled states, over all its element's atoms, and its marks are the means around their 10% and 90% points. Its count includes its share of the bonds, so a formally empty shell has one too.", "Energies are from the Fermi level, and states are counted down to −12 eV, or −17 for La 5d, P 3p, Te 5s, Te 5p and Se 4p. A shell may have gaps between its marks, so its centre is a mean and needn't be a level. Weight in a distant band can pull a mark far out, and the centre too.", "Densities of states are of both spins, and are converged to about 5%, except beside narrow peaks and in dips. Those at the Fermi level are averaged over about 0.1 eV, so beside a steep edge they take in its tail.", "The rest of the states lies in shells that aren't named, such as most elements' outer s, or in no orbital, as between the atoms. Most metals' empty p shells aren't projected on, so their neighbours' counts and shares take in part of that weight.", "The d shell of La is wide enough to take in part of the neighbours' states, so its weight in the filled states and at the Fermi level can be too high.", "The f shell of La is empty in the free atom, so its count is mixed in from other states, and its weight in the filled states and at the Fermi level depends much on the projection.", "These states are calculated without spin–orbit coupling, which would split Se 4p and Te 5p."], "structure": {"cell": {"a": 7.489, "b": 4.319, "c": 7.643, "beta": 109.01}, "sites": [["La", "2m", 0.2655, 0, 0.7767], ["La", "2n", 0.249, 0.5, 0.228], ["P", "1a", 0, 0, 0], ["P", "1e", 0.5, 0.5, 0], ["Te", "1f", 0, 0.5, 0.5], ["Se", "1g", 0.5, 0, 0.5]], "relaxed_in": "r²SCAN+rVV10", "starting_structure": "a calculated one from the Alexandria database"}, "values": {"filled_shells": {"La 5d": {"electrons_per_atom": 2.0, "centre_eV": null, "lower_mark_eV": null, "upper_mark_eV": -0.4}, "La 4f": {"electrons_per_atom": 0.2, "centre_eV": -2.33, "lower_mark_eV": -5.0, "upper_mark_eV": -0.2}, "P 3p": {"electrons_per_atom": 3.8, "centre_eV": -2.59, "lower_mark_eV": -3.5, "upper_mark_eV": -2.2}, "Te 5s": {"electrons_per_atom": 1.6, "centre_eV": -11.92, "lower_mark_eV": -12.0, "upper_mark_eV": -11.6}, "Te 5p": {"electrons_per_atom": 4.4, "centre_eV": -3.64, "lower_mark_eV": -4.5, "upper_mark_eV": -2.4}, "Se 4p": {"electrons_per_atom": 4.6, "centre_eV": -3.9, "lower_mark_eV": -4.5, "upper_mark_eV": -2.8}}, "states_at_the_fermi_level_per_eV_per_atom": 0.41, "mean_states_per_eV_per_atom_in_ranges_from_the_fermi_level": {"−1.5 to 0 eV": 0.17, "−0.3 to 0 eV": 0.4, "0 to 0.3 eV": 0.39, "0 to 1.5 eV": 0.71}, "shares_at_the_fermi_level_percent": {"La 5d": 77, "La 4f": 11, "P 3p": 4, "Te 5p": 2, "Se 4p": 2, "the rest": 4}, "states_at_the_fermi_level_per_eV_per_atom_of_its_element": {"La 5d": 0.64, "La 4f": 0.093, "P 3p": 0.06, "Te 5s": 0.002, "Te 5p": 0.075, "Se 4p": 0.063}}, "ground_state": {"method": "r²SCAN+rVV10", "program": "our DFT code", "energy_above_hull_meV_per_atom": 13, "magnetic_order": "none"}, "notes_on_the_results": {"notes": ["Part of La 5d lies far down, among the s bands, which pull its lower mark down to −8.4 eV, and can pull its centre too, which comes out at −3.06 eV, so neither is given as a value.", "Within 1.5 eV of the Fermi level the density of states, per eV and atom and averaged over about 0.1 eV, is highest (1.37) at the upper end of that range. Unaveraged, it is under 0.002, as in a gap or a very light band, from about −1.81 to −1.21 eV."]}, "run_times": {"this_property": ["Our DFT code, r²SCAN+rVV10 single point with density of states (8 atoms, 200 k-points, 1,350-point k-mesh for the density of states): 41 s on 16 vCPUs (AMD EPYC)."]}}